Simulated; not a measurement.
{"formula": "Sr2MgZn5", "space_group": "Cmcm", "property": "optical response and colour of a metal", "method": {"name": "r²SCAN", "program": "dft", "known_error": "In our tests on 21 metals, its reflectance near 633 nm missed the measured one by 4 percentage points in the median, but by 19 to 28 in copper, TiN and AuAl₂, and in an earlier test by 38 in VN."}, "notes": ["The spectrum is that of independent particles, without local fields or spin–orbit coupling. The free electrons' damping isn't calculated, but taken as 0.1 eV. The transitions between bands are smeared by 0.1 eV, and their lifetimes, which would smooth peaks and dips, are left out.", "A reflectance is a flat surface's at normal incidence, and the colour is that of its mirror reflection in daylight. They and ε are means over polarisations. The film is free-standing and has that mean ε, and the sunlight is AM1.5G. The sphere is far smaller than the wavelength, and a value for a range is a mean over photon energy.", "The lowest plasmon is taken as the first energy at which ε₁ rises through zero with an ε₂ under 2, or under 5 if that zero is sharp. The strongest peak of energy loss can lie far higher. Over 8 eV ε₁ often grazes zero, so the plasmon can be many eV wide, and another zero could have counted. Its energy hasn't been tested against measurement."], "structure": {"cell": {"a": 4.535, "b": 17.172, "c": 9.445}, "sites": [["Sr", "4a", 0, 0, 0], ["Sr", "4c", 0, 0.2075, 0.25], ["Mg", "4c", 0, 0.5606, 0.25], ["Zn", "4c", 0, 0.3969, 0.25], ["Zn", "8f", 0, 0.1808, 0.6127], ["Zn", "8f", 0, 0.3443, 0.5084]], "relaxed_in": "r²SCAN", "starting_structure": "a calculated one from the Alexandria database"}, "values": {"unscreened_plasma_energy_of_free_electrons_eV": 3.81, "least_unscreened_plasma_energy_over_polarisations_eV": 2.99, "polarisation_of_plasmon_and_onset": "along a", "lowest_plasmon_eV": 10.66, "interband_onset_eV": null, "reflectance_percent": {"450 nm": 57, "550 nm": 67, "633 nm": 71, "650 nm": 71}, "permittivity_at_633_nm": {"ε1": -12, "ε2": 13}, "interband_ε2": {"0.5 eV": 123, "0.75 eV": 68, "1 eV": 42, "1.25 eV": 26, "1.5 eV": 17, "2 eV": 12, "3 eV": 7.4, "5 eV": 3.1}, "plasmonic_quality_−ε1/ε2_at_633_nm": 0.95, "colour_CIELAB": {"L*": 86, "a*": 1, "b*": 8, "C*": 8}, "sunlight_absorbed_by_an_opaque_piece_percent": 28, "daylight_through_a_10_nm_film_percent": 35, "width_of_hyperbolic_range_eV": 0.0, "absorption_of_a_small_sphere_in_water_um2_per_um3": {"400 to 700 nm": 26, "700 to 1350 nm": 3.8}, "mean_interband_ε2_from_800_to_2500_nm": 50}, "ground_state": {"method": "r²SCAN", "program": "dft", "energy_above_hull_meV_per_atom": 73, "magnetic_order": "none"}, "notes_on_the_results": {"notes": ["The free electrons' plasma energy is 3.81 eV (4.4 along a, 3.0 along b and 3.9 along c). The plasmon is given for light polarised along a, where the crystal conducts best. With the transitions between bands, the lowest plasmon lies at 10.66 eV, where that polarisation's ε₁ rises through zero and ε₂, with the free electrons' part, is 0.48.", "For light polarised along a, the ε₂ of the transitions between bands is already over 1 at 0.3 eV, the lowest energy that is looked at, so no onset is given. A clear window, in which it stays under 1 just above the plasmon, is looked for only where the plasmon lies under 5 eV.", "At 633 nm, by axis, ε is −12 + 17i along a, −10 + 14i along b and −14 + 7.3i along c. Depending on the polarisation, it reflects 68% along a, 65% along b and 79% along c, a contrast of 14 points.", "The absorption of a small sphere of it in water has no strong, clear peak between 0.5 and 5 eV, but rises to 162 μm² per μm³ by 5 eV. The sphere's plasmon needs ε₁ near −3.5 and a small ε₂."]}, "run_times": {"this_property": ["r²SCAN single point with independent-particle optics (16 atoms, 192 k-points, 96-point k-mesh for the optics, 217 bands, k·p interpolation between the k-points): 38 s on 16 vCPUs (AMD EPYC)."]}}